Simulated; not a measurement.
{"fragment": "SiH3", "formula": "SiH3", "covered_by": "Cl*, 14 in the cell, or 10.3 a nm²", "face": "C54-TiSi₂(111)", "about": "Part of a network of reactions for the thermal atomic layer deposition of TiSi2 on itself. The slab was cut from the crystal at rev-vdW-DF2's lattice (a = 4.805, b = 8.267, c = 8.541 Å), and is 6.9 Å thick, with its lowest 42% of atoms held and Si outermost. In rev-vdW-DF2 it had the lowest surface energy of 26 endings of 9 low-index faces that aren't polar, each in its smallest cell, at chemical potentials midway between those of the film's equilibria with its two neighbouring solids. In rev-vdW-DF2's tests of this slab with Cl, CO and an adatom, a finer k-mesh than the energies' moved an energy of adsorption by up to 0.01 eV (1.1%), a wider cell (where the site was the same) by 0.006 eV (0.5%), and more held layers by 0.04 eV (3.5%), where the percentages are of those energies' mean size. The film is taken to be this form of the crystal, though it may grow in another, or be amorphous.", "method": "Plane-wave PAW DFT in our DFT code. rev-vdW-DF2 made the structures and vibrations, from starts that learned potentials proposed, and r²SCAN+rVV10, optB88-vdW and RPBE are single points on those structures. optB88-vdW is close kin to rev-vdW-DF2, so their agreement shows little. RPBE has no dispersion, so it binds large fragments too weakly, to the slab and to each other. A star marks what is adsorbed. Energies are electronic, with no zero-point energy unless they say so. PET-MAD ran with D3 dispersion. The slab is Ti24Si48, with its lowest 30 atoms held, in a cell of 1.36 nm² by 25 Å, with a dipole correction. Its k-mesh is 2×2 shifted for structures and 3×3 for energies, which are extrapolated from a Gaussian smearing of 0.2 eV. Each energy had a search for lower electronic states. rev-vdW-DF2's also tested for a magnet, and the other methods have spin only where it found one. In a bond or a structure the slab's atoms are marked (s) and the layer's (l), and z is from the slab's highest atom under the layer alone. Atoms count as bonded within 1.22 times the sum of their covalent radii plus 0.1 Å, and hollows of different stacking aren't told apart. Wavenumbers are with the slab held still, so by the reduced mass the stretch of a bond to one of its atoms is too low, by up to about half where that atom is much the lighter. The layer is held still too, so the stretch of a heavy atom's bond to one of its light atoms can be several times too low. The layer's copies are spectators, and whatever the equation names is added to them. Every structure has that same count, which stay whole on the slab but are arranged anew, and its energy is taken against the layer alone, as its own search arranged it, which needn't be the lowest way. What is added can squeeze the spectators into the rest of a small cell, which can cost more than on a wide face at this coverage. Only a metal atom that is added, bare or in a complex, may bond to spectators, and not if one of its ligands is their like. Any other bond to one counts as another species, and so as another step. Whether such a layer would form, or last at a process's temperature, isn't tested here.", "the_layer_alone_in_rev-vdW-DF2": {"copies_by_their_bonds": {"Cl to 1 Si and 1 Ti": 6, "Cl to 1 Si": 6, "Cl to 1 Si and 2 Ti": 2}, "it_rebuilds_the_face": "It moves atoms of the slab by up to about 1.6 Å."}, "known_errors": ["Against 9 binding energies of H, O and small molecules on Ru, Rh and Ir, derived from measurements, the mean absolute error was 0.33 eV (29% of the mean size) in rev-vdW-DF2, 0.49 (43%) in r²SCAN+rVV10, 0.33 (29%) in optB88-vdW and 0.29 (25%) in RPBE. In rev-vdW-DF2, all of them were too strong. RPBE's error is mostly that of NH₃ and two alkanes, which it binds too weakly or not at all. In rev-vdW-DF2, 7 differences between them of over 0.2 eV (0.61 on average) were 25% off, and 100% had the right sign. So rev-vdW-DF2 missed our pass mark (0.2 eV and 25%, with differences under 50% off and 85% right in sign). Trends between faces are barely tested. No measured case had a halogen, a precursor or a large ligand, or was on Mo or a compound.", "That check is of clean faces. Among spectators only two values were checked, water's binding among O on Ru and CO's barrier to burning among O on Rh (with 0.44 of a layer, against the measured 0.5), and the mean absolute error was 0.18 eV (20% of the mean size) in rev-vdW-DF2, 0.33 (37%) in r²SCAN+rVV10, 0.18 (21%) in optB88-vdW and 0.27 (30%) in RPBE. These are too few for a pass.", "A lower arrangement may exist. A fragment that is no step's reactant has seldom had such a start.", "Of 161 random states and tops on covered faces, a search twice as long from another seed found one lower by over 0.1 eV for 29 (18%), by 1.12 eV at most, and only a higher one for 25. It found one for 1 of the 2 that had none.", "In 14 random cases with no spin in the narrower cells, VASP's r²SCAN+rVV10 gave the saddles' heights over their two ends within 0.008 eV of this program's on average (1.0% of their mean size), and 0.04 eV at worst."], "search": "The learned potential PET-MAD relaxed 68 starts, and then 32 changes to the lowest. Some were set aside, as a spectator rose out of contact with the slab (16 starts); one of the slab's atoms left its site (10 starts); it bonded to a spectator (5 starts); it broke up (1 start). Another learned potential relaxed the lowest again. DFT relaxed 5 of the proposed structures.", "reaction": "SiH4(g) → SiH3* + 0.5 H2(g)", "its_energy_eV": {"covered": {"rev-vdW-DF2": 0.27, "r²SCAN+rVV10": 0.28, "optB88-vdW": 0.26, "RPBE": 1.08, "range": "0.82 eV, 174% of their mean size (0.02 eV without RPBE)", "signs": "agree"}, "clean": {"rev-vdW-DF2": -0.4, "r²SCAN+rVV10": -0.43, "optB88-vdW": -0.35, "RPBE": 0.02}}, "rise_from_the_clean_face_eV": {"rev-vdW-DF2": 0.67, "r²SCAN+rVV10": 0.7, "optB88-vdW": 0.61, "RPBE": 1.06, "range": "0.45 eV, 59% of their mean size (0.09 eV without RPBE)", "signs": "agree"}, "in_rev-vdW-DF2": {"bonded": "Si to 1 Si", "bonded_on_the_clean_face": "Si to 1 Si and 1 Ti; H to 1 Ti", "bonds_to_the_slab_Å": {"Si1–Si(s)": [2.4]}, "own_bonds_Å": {"Si1–H2": 1.49, "Si1–H3": 1.49, "Si1–H4": 1.49}, "bader_charge_e": 0.21, "bader_charges_e": {"Si1": 2.1, "H2": -0.62, "H3": -0.64, "H4": -0.63}, "work_function_eV": {"the_layer_alone": 5.39, "with_it": 5.23}, "wavenumbers_cm-1": "97 117 145 272 501 527 839 904 906 2153 2178 2192", "to_the_nearest_spectators_Å": ["H3–Cl(l) 3.08", "Si1–Cl(l) 3.25", "Si1–Cl(l) 3.41"], "structure_Å": "Si1 0.00 0.00 2.03; H2 -1.38 0.09 2.57; H3 0.66 1.33 2.09; H4 0.78 -0.99 2.82; Si(s) -0.17 -0.95 -0.18; Cl(l) 0.35 4.20 0.99; Cl(l) -1.22 -2.74 0.77; Cl(l) -1.69 2.04 -0.12"}, "notes_on_the_results": {"doubts": ["SiH3*, with the layer, moves an atom of the slab by about 2.11 Å, so it doesn't simply lie on the face as that was cut."]}, "run_times": ["a search for a fragment's layers with the learned potential PET-MAD (96 atoms): 2,036 s on 16 vCPUs (AMD EPYC).", "anneals by molecular dynamics, and relaxations with a learned potential, and not DFT (86 atoms): 77 s on one shared H100.", "relaxations with a learned potential, and not DFT, 2 runs (86 to 90 atoms): 2 s each on one shared H100.", "rev-vdW-DF2 relaxation of a slab in our DFT code, 10 runs (86 to 90 atoms): 62 to 208 s each on 16 vCPUs (AMD EPYC, Intel Xeon).", "rev-vdW-DF2 single point on a slab in our DFT code, with a search for lower electronic states, 6 runs (86 to 90 atoms): 26 to 799 s each on 16 vCPUs (AMD EPYC, Intel Xeon).", "a search for a fragment's poses with the learned potential PET-MAD (76 atoms): 189 s on 16 vCPUs (AMD EPYC).", "a search for a fragment's poses among spectators with the learned potential PET-MAD (90 atoms): 513 s on 16 vCPUs (Intel Xeon).", "r²SCAN+rVV10 single point on a slab in our DFT code, with a search for lower electronic states, 3 runs (86 to 90 atoms): 173 to 348 s each on 16 vCPUs (AMD EPYC, Intel Xeon).", "optB88-vdW single point on a slab in our DFT code, with a search for lower electronic states, 3 runs (86 to 90 atoms): 44 to 133 s each on 16 vCPUs (AMD EPYC, Intel Xeon).", "RPBE single point on a slab in our DFT code, with a search for lower electronic states, 3 runs (86 to 90 atoms): 42 to 99 s each on 16 vCPUs (AMD EPYC, Intel Xeon).", "rev-vdW-DF2 force constants of an adsorbate by finite differences in our DFT code (90 atoms): 533 s on 16 vCPUs (Intel Xeon)."]}